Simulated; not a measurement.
{"formula": "Ba2Sr2Mg", "space_group": "I4/mmm", "property": "plasma frequency and Fermi velocity", "method": {"name": "r²SCAN", "program": "The DFT code and BoltzTraP2 26.3.1", "known_error": "In our tests on 28 metals, its plasma frequencies missed the measured ones by 13% in the median and were mostly too high, most of all in the magnets Fe and FeSn, at 1.7 and 2.6 times the measured."}, "notes": ["BoltzTraP2 interpolated the bands from 108 irreducible k-points. The sums over the Fermi surface are at 300 K, without spin–orbit coupling. The plasma frequency is Drude's, unscreened. All electrons are taken to have one mean free path λ, which isn't calculated. Correlations that make electrons heavier are left out.", "These are the figures of the magnetic order that is given, and can change much with that order.", "The remaining notes are on the crystal's structure and ground state.", "r²SCAN can give a metal moments that are too large, or that the real one lacks, and can choose the wrong order."], "caution": "The crystal's structure or ground state is in some doubt; see the notes after the results.", "values": {"plasma_frequency_eV": 2.31, "rms_fermi_velocity_1e5_m_per_s": 3.63, "resistivity_times_mean_free_path_1e-16_ohm_m2": 35.8, "lowest_plasma_frequency_eV": 1.79, "highest_plasma_frequency_eV": 2.53, "resistivity_times_mean_free_path_along_best_axis_1e-16_ohm_m2": 29.5, "resistivity_times_mean_free_path_along_worst_axis_1e-16_ohm_m2": 63.2, "spin_polarisation_of_current_percent": -6}, "structure": {"cell": {"a": 4.373, "c": 27.996}, "sites": [["Ba", "4e", 0, 0, 0.4244], ["Sr", "4e", 0, 0, 0.1956], ["Mg", "2a", 0, 0, 0]], "relaxed_in": "r²SCAN", "starting_structure": "a calculated one from the Alexandria database"}, "ground_state": {"method": "r²SCAN", "program": "dft", "energy_above_hull_meV_per_atom": 21, "magnetic_order": "ferromagnetic", "kind_of_order_is_decided_in_this_method": false}, "notes_on_the_results": {"notes": ["The plasma frequency is 2.53 eV in the ab plane and 1.79 along c, with a root mean square of 2.31.", "The resistivity times λ is 29.5 × 10⁻¹⁶ Ω m² in the ab plane and 63.2 along c, with a harmonic mean of 35.8.", "The mean plasma frequency is 1.59 eV for the majority spin and 1.68 eV for the minority spin, which add in squares. In these sums the two spins have 0.36 and 0.47 states per eV and atom, with root-mean-square velocities of 3.79 and 3.50 × 10⁵ m/s. With one relaxation time, the current's spin polarisation is 6%, in favour of the minority spin.", "The remaining notes are on the crystal's structure and ground state.", "The magnetic order is undecided, since no order with opposed spins was tried."]}, "run_times": {"this_property": ["r²SCAN single point with band energies (5 atoms, 324 k-points, bands at 40 k-points, spin-polarised): 82 s on 4 vCPUs (AMD EPYC).", "r²SCAN single point with band energies, 2 runs (5 atoms, 324 k-points, spin-polarised): 18 s (bands at 108 k-points) and 37 s (bands at 320 k-points) on 16 vCPUs (AMD EPYC).", "BoltzTraP2, band interpolation and Boltzmann transport, 2 runs (5 atoms, 10 bands): 3 s (40 irreducible k-points) and 3 s (108 irreducible k-points) on 4 vCPUs (Intel Xeon).", "Together these used 21 vCPU-minutes."]}}